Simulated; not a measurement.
{"material": "amorphous Zr₅₄Ta₂₇Ti₁₉ oxide", "nominal_atomic_percent": {"O": 68.1, "Ta": 8.61, "Ti": 6.06, "Zr": 17.22}, "how_its_cells_were_made": "The learned potential PET-MAD-S 1.6 cooled 6 melts of about 98 atoms (starting temperature 4100 to 4500 K) at 89 to 99 K/ps, with its pressure corrected to DFT's, to 45% of their starting temperature, and then to 300 K in a few ps. VASP, in r²SCAN+rVV10 without spin, then relaxed each glass's atoms and volume at 0 K. Springs kept the hot anions from pairing. So fast a quench leaves more disorder than a real glass has, and the composition may really crystallise or unmix.", "cell": "Number 3 of 6. One cell's values scatter about the glass's.", "atoms_in_the_cell": {"O": 71, "Ta": 10, "Ti": 6, "Zr": 17}, "structure": {"method": "A learned potential's quench, last relaxed in r²SCAN+rVV10 by our DFT code.", "cubic_cell_side_angstrom": 10.958, "positions_angstrom": {"O": [[9.49, 4.79, 6.52], [5.14, 5.85, 4.35], [0.64, 9.02, 5.09], [6.05, 4.11, 9.35], [6.05, 9.2, 3.24], [7.11, 10.66, 6.66], [5.91, 1.57, 10.27], [8.41, 2.48, 8.87], [10.21, 3.11, 10.83], [3.71, 1.31, 8.12], [1.25, 6.51, 7.51], [2.7, 10.27, 9.72], [10.48, 5.8, 3.86], [3.09, 8.69, 4.16], [3.51, 3.28, 10.17], [1.43, 4.55, 5.73], [7.46, 10.44, 9.48], [2.46, 7.56, 9.54], [4.91, 1.09, 4.11], [9.83, 7.85, 6.22], [4.57, 3.6, 7.35], [8.64, 2.16, 6.06], [3.88, 5.86, 6.65], [0.65, 7.32, 0.5], [6.07, 3.47, 1.11], [8.17, 5.24, 0.08], [4.12, 6.16, 0.84], [9.28, 7.96, 10.5], [4.6, 6.56, 8.93], [10.02, 10.41, 10.72], [0.78, 8.0, 2.82], [1.19, 1.34, 10.91], [3.34, 1.81, 1.49], [1.0, 2.98, 8.34], [4.88, 9.33, 8.52], [5.7, 8.44, 5.77], [7.86, 8.25, 7.94], [7.98, 3.54, 3.09], [9.71, 6.15, 8.49], [4.34, 10.8, 6.25], [9.54, 10.83, 8.06], [6.25, 0.74, 1.95], [1.12, 10.17, 1.58], [3.11, 8.51, 1.11], [9.22, 7.45, 2.07], [2.83, 8.68, 7.0], [4.29, 3.51, 3.06], [8.15, 8.62, 4.31], [10.73, 8.8, 8.49], [8.06, 6.16, 5.02], [6.4, 7.71, 10.73], [8.24, 1.45, 0.41], [10.39, 1.44, 2.23], [1.41, 10.77, 7.2], [8.03, 0.73, 3.76], [9.88, 10.84, 5.68], [2.33, 5.65, 3.49], [10.25, 3.18, 4.49], [1.27, 0.59, 4.11], [6.78, 6.59, 2.24], [6.26, 1.78, 7.68], [4.91, 10.11, 0.22], [3.23, 10.76, 2.9], [6.33, 3.11, 5.07], [3.28, 2.7, 5.19], [6.87, 5.79, 7.24], [2.04, 4.67, 0.93], [9.89, 9.84, 3.04], [0.78, 5.14, 9.55], [7.87, 9.67, 1.22], [1.57, 3.07, 3.15]], "Ta": [[8.64, 6.57, 7.04], [7.81, 6.93, 0.74], [2.91, 1.82, 3.4], [1.61, 9.67, 3.5], [8.13, 1.19, 7.54], [10.88, 9.73, 6.77], [3.21, 10.36, 7.91], [6.61, 10.93, 0.31], [4.89, 2.53, 9.03], [10.24, 1.31, 0.45]], "Ti": [[5.31, 5.28, 7.9], [6.34, 9.19, 7.31], [7.87, 10.01, 3.09], [0.64, 4.44, 4.1], [9.0, 9.48, 9.33], [2.95, 7.09, 7.76]], "Zr": [[8.28, 3.99, 4.97], [0.33, 4.63, 7.53], [10.0, 1.18, 4.19], [2.22, 6.67, 1.66], [3.56, 4.83, 4.85], [10.39, 8.87, 1.2], [0.39, 7.1, 9.48], [10.01, 7.74, 4.12], [7.68, 3.32, 10.6], [4.63, 9.93, 4.4], [6.5, 7.23, 4.12], [4.08, 4.14, 1.07], [4.95, 1.87, 6.07], [6.29, 2.5, 2.98], [2.81, 10.85, 0.69], [1.31, 3.37, 10.29], [4.39, 8.03, 10.54]]}}, "density": {"method": "The volume that VASP's r²SCAN+rVV10 gave after the learned potential's quench.", "known_error": "It was 4% from the measured density (root mean square) in 45 oxide glasses and dense films.", "g_per_cm3": 6.04}, "thermal_conductivity": {"method": "Calculated by the harmonic theory of Allen and Feldman, in r²SCAN+rVV10 without spin, by our plane-wave PAW DFT code. That relaxed the cell's atoms again at its volume, to 0.003 eV/Å, and found its force constants by perturbation theory, at 500 eV and Γ. They were interpolated to 4×4×4 wavevectors, with the long-ranged forces of the Born charges. A mode's diffusivity sums its couplings to the others by the heat flux, and we gave that sum's delta function a Gaussian's standard deviation of 1.1 meV, which is four spacings of the lower half of the modes. The modes have Bose–Einstein statistics, and the structure is frozen at every temperature. Anharmonicity, the long free paths of sound waves, any electrons' heat and a film's interfaces are left out.", "known_error": "It usually reads low, and it failed its check on films. For about 55 bulk oxide glasses at room temperature, it gave a median 0.8 of the measured value, and 0.65 to 1.1 for eight in ten. About a quarter of those were measured as diffusivities, which we multiplied by our own heat capacities. For 19 oxide and nitride films the median was 0.8 too, but that range was 0.5 to 1.6, and it predicted the changes between one laboratory's films no better than assuming none. In–Zn and In–Ga–Zn oxides read 0.45 to 0.75, and no oxide of Hf or Zr could be checked. Other temperatures are nearly unchecked, and the cold values can be much lower still, as Si₃N₄'s was at 100 K.", "at_300_k_w_per_m_k": 0.903, "along_x_y_and_z_at_300_k_w_per_m_k": [0.865, 0.913, 0.93], "by_temperature_w_per_m_k": {"100 K": 0.445, "150 K": 0.622, "200 K": 0.748, "250 K": 0.838, "300 K": 0.903, "400 K": 0.984, "500 K": 1.03, "600 K": 1.06}}, "dielectric_response": {"method": "Perturbation theory in r²SCAN+rVV10 by our DFT code, on a shifted 2×2×2 mesh, with the ions' part from the harmonic modes at Γ. One soft mode can dominate that part in a cell.", "known_error": "These weren't themselves checked against measurements. In 356 oxide cells both constants were a median 2% above those of a method in VASP, whose static constant erred by about 25% against measured oxides. That one was 1.6 to 1.8 times too high for five of nine films with much La or Zr, and only 0.4 to 0.6 of the four highest measured constants, those of Nb₂O₅, SrTa₂O₆, LaLuO₃ and a bismuth borate.", "electronic_dielectric_constant": 4.7, "static_dielectric_constant": 22.7, "mean_born_charges_e": {"O": -2.55, "Ta": 6.2, "Ti": 4.72, "Zr": 5.34}}, "run_times": ["r²SCAN+rVV10 relaxation, perturbation theory with a field and Allen–Feldman sums in our DFT code (104 atoms): 692 s on 16 vCPUs (AMD EPYC)."]}